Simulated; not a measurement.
{"formula": "Ba4Pd2Ag", "space_group": "Cm", "property": "plasma frequency and Fermi velocity", "method": {"name": "r²SCAN", "program": "The DFT code and BoltzTraP2 26.3.1", "known_error": "In our tests on 28 metals, its plasma frequencies missed the measured ones by 13% in the median and were mostly too high, most of all in the magnets Fe and FeSn, at 1.7 and 2.6 times the measured."}, "notes": ["BoltzTraP2 interpolated the bands from 2352 irreducible k-points. The sums over the Fermi surface are at 300 K, without spin–orbit coupling. The plasma frequency is Drude's, unscreened. All electrons are taken to have one mean free path λ, which isn't calculated. Correlations that make electrons heavier are left out."], "structure": {"cell": {"a": 12.941, "b": 9.84, "c": 8.676, "beta": 108.76}, "sites": [["Ba", "2a", 0, 0, 0], ["Ba", "2a", 0.0071, 0, 0.5172], ["Ba", "2a", 0.488, 0, 0.9952], ["Ba", "2a", 0.5, 0, 0.5156], ["Ba", "4b", 0.2262, 0.2383, 0.8691], ["Ba", "4b", 0.2457, 0.2353, 0.3777], ["Pd", "2a", 0.2747, 0, 0.1415], ["Pd", "2a", 0.2889, 0, 0.6513], ["Pd", "4b", 0.442, 0.2543, 0.725], ["Ag", "2a", 0.7808, 0, 0.1481], ["Ag", "2a", 0.7927, 0, 0.6523]], "relaxed_in": "r²SCAN", "starting_structure": "a calculated one from the Alexandria database"}, "values": {"plasma_frequency_eV": 2.02, "rms_fermi_velocity_1e5_m_per_s": 3.47, "resistivity_times_mean_free_path_1e-16_ohm_m2": 45.3, "lowest_plasma_frequency_eV": 1.49, "highest_plasma_frequency_eV": 2.34, "resistivity_times_mean_free_path_along_best_axis_1e-16_ohm_m2": 36.0, "resistivity_times_mean_free_path_along_worst_axis_1e-16_ohm_m2": 68.3}, "ground_state": {"method": "r²SCAN", "program": "dft", "energy_above_hull_meV_per_atom": 23, "magnetic_order": "none"}, "notes_on_the_results": {"notes": ["The plasma frequency is 2.34 eV at 2° from [10−1], 2.12 at 25° from [101] and 1.49 along b, with a root mean square of 2.02. On their own k-mesh, these sums have 0.48 states per eV and atom at the Fermi level.", "The resistivity times λ is 36.0 × 10⁻¹⁶ Ω m² at 12° from a, 41.9 at 12° from the normal to the ab plane and 68.3 along b, with a harmonic mean of 45.3."]}, "run_times": {"this_property": ["r²SCAN single point with band energies, 11 runs (14 atoms, 105 k-points): from 33 s (bands at 129 k-points) to 4.5 min (bands at 784 k-points) on 16 vCPUs, summing to 22 min.", "BoltzTraP2, band interpolation and Boltzmann transport, 5 runs (14 atoms): from 2 s (8 bands, 46 irreducible k-points) to 22 s (8 bands, 2,352 irreducible k-points) on 4 vCPUs (AMD EPYC), summing to 33 s.", "Together these used 6.0 vCPU-hours."]}}